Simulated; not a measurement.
{"formula": "C16H14O4", "space_group": "P-1", "property": "electric field gradients and quadrupole couplings", "method": {"name": "r²SCAN+rVV10", "program": "dft", "known_error": "In our tests on 74 crystals, 83 quadrupole couplings of various elements lay typically 10% from the measured ones, and within 25% four times in five, though small ones can be far off."}, "notes": ["The gradients are for atoms at rest. Vzz is the tensor's principal value of largest size. A coupling is the size of eQVzz/h, for the isotope's tabulated quadrupole moment Q (Stone, IAEA, INDC(NDS)-0833, 2021). A site's number counts its element's sites in the structure's order.", "Our tests had no ²H. Where water or a CH₃, NH₃ or NH₄ group turns, a measured coupling is an average, and can be far smaller.", "The remaining notes are on the crystal's structure and ground state.", "In a crystal of molecules, the gap in r²SCAN+rVV10 was typically 35 to 45% narrower than by G₀W₀ in our tests."], "caution": "Some of these results are doubtful; see the notes after them.", "structure": {"cell": {"a": 6.287, "b": 9.812, "c": 10.338, "alpha": 113.92, "beta": 90.39, "gamma": 97.87}, "sites": [["C", "2i", 0.0106, 0.3693, 0.1088], ["C", "2i", 0.0201, 0.5314, 0.1792], ["C", "2i", 0.0212, 0.7543, 0.6669], ["C", "2i", 0.0548, 0.8469, 0.3206], ["C", "2i", 0.0947, 0.8453, 0.8204], ["C", "2i", 0.1328, 0.2444, 0.6709], ["C", "2i", 0.1491, 0.4023, 0.7387], ["C", "2i", 0.1779, 0.7362, 0.8784], ["C", "2i", 0.1734, 0.6864, 0.5866], ["C", "2i", 0.1997, 0.6258, 0.1659], ["C", "2i", 0.2171, 0.7827, 0.241], ["C", "2i", 0.2885, 0.9659, 0.8318], ["C", "2i", 0.3382, 0.4951, 0.7238], ["C", "2i", 0.3597, 0.6642, 0.7884], ["C", "2i", 0.3879, 0.7175, 0.6654], ["C", "2i", 0.4596, 0.8893, 0.7328], ["H", "2i", 0.0332, 0.1033, 0.1153], ["H", "2i", 0.0691, 0.9683, 0.378], ["H", "2i", 0.1427, 0.2552, 0.3731], ["H", "2i", 0.15, 0.6152, 0.4741], ["H", "2i", 0.2339, 0.0525, 0.8049], ["H", "2i", 0.2421, 0.8053, 0.9881], ["H", "2i", 0.3202, 0.4605, 0.0422], ["H", "2i", 0.3533, 0.0225, 0.9425], ["H", "2i", 0.3631, 0.851, 0.2339], ["H", "2i", 0.4049, 0.2624, 0.6034], ["H", "2i", 0.383, 0.0849, 0.2093], ["H", "2i", 0.479, 0.9279, 0.6476], ["H", "2i", 0.5124, 0.703, 0.8534], ["H", "2i", 0.5069, 0.6588, 0.5975], ["O", "2i", 0.1579, 0.3133, 0.0353], ["O", "2i", 0.2901, 0.177, 0.596], ["O", "2i", 0.357, 0.573, 0.0826], ["O", "2i", 0.4875, 0.4368, 0.6539]], "relaxed_in": "r²SCAN+rVV10", "starting_structure": "a measured one from the Crystallography Open Database"}, "values": {"sites": {"C1": {"Vzz_1e21_V_per_m2": 4.81, "asymmetry": 0.32}, "C2": {"Vzz_1e21_V_per_m2": 1.36, "asymmetry": 0.12}, "C3": {"Vzz_1e21_V_per_m2": 2.36, "asymmetry": 0.74}, "C4": {"Vzz_1e21_V_per_m2": 2.96, "asymmetry": 0.22}, "C5": {"Vzz_1e21_V_per_m2": 1.09, "asymmetry": 0.65}, "C6": {"Vzz_1e21_V_per_m2": -3.28, "asymmetry": 0.29}, "C7": {"Vzz_1e21_V_per_m2": 1.36, "asymmetry": 0.07}, "C8": {"Vzz_1e21_V_per_m2": -0.46, "asymmetry": 0.26}, "C9": {"Vzz_1e21_V_per_m2": 2.78, "asymmetry": 0.55}, "C10": {"Vzz_1e21_V_per_m2": -3.31, "asymmetry": 0.31}, "C11": {"Vzz_1e21_V_per_m2": 2.86, "asymmetry": 0.21}, "C12": {"Vzz_1e21_V_per_m2": -0.9, "asymmetry": 0.65}, "C13": {"Vzz_1e21_V_per_m2": 4.82, "asymmetry": 0.35}, "C14": {"Vzz_1e21_V_per_m2": -0.67, "asymmetry": 0.38}, "C15": {"Vzz_1e21_V_per_m2": 1.24, "asymmetry": 0.85}, "C16": {"Vzz_1e21_V_per_m2": -0.69, "asymmetry": 0.5}, "H1": {"Vzz_1e21_V_per_m2": 2.77, "asymmetry": 0.02, "isotope": "2H", "quadrupole_coupling_size_MHz": 0.191, "highest_NQR_line_MHz": 0.144}, "H2": {"Vzz_1e21_V_per_m2": 2.82, "asymmetry": 0.06, "isotope": "2H", "quadrupole_coupling_size_MHz": 0.195, "highest_NQR_line_MHz": 0.149}, "H3": {"Vzz_1e21_V_per_m2": 2.93, "asymmetry": 0.06, "isotope": "2H", "quadrupole_coupling_size_MHz": 0.202, "highest_NQR_line_MHz": 0.155}, "H4": {"Vzz_1e21_V_per_m2": 2.89, "asymmetry": 0.05, "isotope": "2H", "quadrupole_coupling_size_MHz": 0.2, "highest_NQR_line_MHz": 0.152}, "H5": {"Vzz_1e21_V_per_m2": 2.78, "asymmetry": 0.03, "isotope": "2H", "quadrupole_coupling_size_MHz": 0.192, "highest_NQR_line_MHz": 0.145}, "H6": {"Vzz_1e21_V_per_m2": 2.67, "asymmetry": 0.03, "isotope": "2H", "quadrupole_coupling_size_MHz": 0.184, "highest_NQR_line_MHz": 0.139}, "H7": {"Vzz_1e21_V_per_m2": 2.66, "asymmetry": 0.16, "isotope": "2H", "quadrupole_coupling_size_MHz": 0.184, "highest_NQR_line_MHz": 0.145}, "H8": {"Vzz_1e21_V_per_m2": 2.75, "asymmetry": 0.03, "isotope": "2H", "quadrupole_coupling_size_MHz": 0.19, "highest_NQR_line_MHz": 0.144}, "H9": {"Vzz_1e21_V_per_m2": 2.89, "asymmetry": 0.05, "isotope": "2H", "quadrupole_coupling_size_MHz": 0.199, "highest_NQR_line_MHz": 0.152}, "H10": {"Vzz_1e21_V_per_m2": 2.48, "asymmetry": 0.19, "isotope": "2H", "quadrupole_coupling_size_MHz": 0.171, "highest_NQR_line_MHz": 0.137}, "H11": {"Vzz_1e21_V_per_m2": 2.74, "asymmetry": 0.01, "isotope": "2H", "quadrupole_coupling_size_MHz": 0.189, "highest_NQR_line_MHz": 0.142}, "H12": {"Vzz_1e21_V_per_m2": 2.72, "asymmetry": 0.03, "isotope": "2H", "quadrupole_coupling_size_MHz": 0.188, "highest_NQR_line_MHz": 0.143}, "H13": {"Vzz_1e21_V_per_m2": 2.6, "asymmetry": 0.03, "isotope": "2H", "quadrupole_coupling_size_MHz": 0.18, "highest_NQR_line_MHz": 0.136}, "H14": {"Vzz_1e21_V_per_m2": 2.75, "asymmetry": 0.01, "isotope": "2H", "quadrupole_coupling_size_MHz": 0.19, "highest_NQR_line_MHz": 0.143}, "O1": {"Vzz_1e21_V_per_m2": -15.5, "asymmetry": 0.02, "Vzz_axis": "at 88° to its shortest bond (to C)", "isotope": "17O", "quadrupole_coupling_size_MHz": 9.62, "highest_NQR_line_MHz": 2.89}, "O2": {"Vzz_1e21_V_per_m2": 13.4, "asymmetry": 0.47, "Vzz_axis": "at 56° to the line to its nearest atom, an H", "isotope": "17O", "quadrupole_coupling_size_MHz": 8.27, "highest_NQR_line_MHz": 2.38}, "O3": {"Vzz_1e21_V_per_m2": 13.3, "asymmetry": 0.52, "Vzz_axis": "at 54° to the line to its nearest atom, an H", "isotope": "17O", "quadrupole_coupling_size_MHz": 8.25, "highest_NQR_line_MHz": 2.36}, "O4": {"Vzz_1e21_V_per_m2": -14.9, "asymmetry": 0.08, "Vzz_axis": "at 87° to its shortest bond (to C)", "isotope": "17O", "quadrupole_coupling_size_MHz": 9.21, "highest_NQR_line_MHz": 2.76}}}, "ground_state": {"method": "r²SCAN+rVV10", "program": "dft", "energy_above_hull_meV_per_atom": 200, "magnetic_order": "none"}, "notes_on_the_results": {"notes": ["By Löwdin's projections, O1's p orbital along the axis of Vzz holds 1.82 electrons, and the two across it 1.46 each on average; O2's p orbital along the axis of Vzz holds 1.35 electrons, and the two across it 1.74 each on average; O4's p orbital along the axis of Vzz holds 1.81 electrons, and the two across it 1.47 each on average. These counts move charge from anions to cations, so they compare only between sites with like neighbours, and to about 0.03 electron. In our tests such counts followed large changes of a gradient, but not always those of about 10%.", "Where the asymmetry is near 1, Vzz's sign and axis say little.", "The remaining notes are on the crystal's structure and ground state.", "Its volume ends 6% smaller than in the measured structure from which it began. The calculation leaves out thermal and zero-point expansion."]}, "run_times": {"this_property": ["r²SCAN+rVV10 single point with electric field gradients (68 atoms, 72 k-points): 37 s on 16 vCPUs (Intel Xeon).", "r²SCAN+rVV10 single point (68 atoms, 72 k-points): 72 s on 16 vCPUs (Intel Xeon).", "Together these used 29 vCPU-minutes."]}}